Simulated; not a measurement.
{"formula": "Zr3V3C", "space_group": "Fd-3m", "property": "dilute substitutional solute", "of": {"solute": "Al"}, "method": {"name": "r²SCAN supercell, relaxed in a fixed cell and corrected for its strain", "program": "dft", "known_error": "In pure non-magnetic metals, plain r²SCAN missed 22 measured heats of solution by 0.13 eV on average and up to 0.5, 32 changes of volume by 0.6 Å³ and up to 3.8, with transition metals' the worst, and 18 bindings with a vacancy by 0.07 eV and up to 0.2, and all three heats at saturation were 0.3 to 0.7 eV too high; no compound was checked; no magnet was checked in this functional."}, "notes": ["One atom of Al took the place of one of V or C or Zr in an antiferromagnetic supercell of 56 atoms that repeats every 8.7 Å, and the atoms were relaxed in the fixed cell. Each of five unlike sites was calculated.", "An element's sites are numbered in the order in which the structure lists them.", "The remaining notes are on the crystal's structure and ground state.", "r²SCAN can give a metal moments that are too large, or that the real one lacks, and can choose the wrong order."], "caution": "Some of these results are doubtful; see the notes after them.", "structure": {"origin_choice": 2, "cell": {"a": 12.302}, "sites": [["Zr", "48f", 0.4359, 0.125, 0.125], ["V", "16c", 0, 0, 0], ["V", "32e", 0.2012, 0.2012, 0.2012], ["C", "16d", 0.5, 0.5, 0.5]], "relaxed_in": "r²SCAN", "starting_structure": "a calculated one from the Materials Project"}, "values": {"replaces": "V", "site": ["V", "32e", 0.2012, 0.2012, 0.2012], "heat_of_solution_from_its_element_eV": -1.36, "chemical_potential_of_the_replaced_atom_for_that_heat_from_its_element_eV": 0.0, "heat_of_solution_at_saturation_eV": -0.13, "change_of_volume_Å3_per_solute_atom": 2.8}, "ground_state": {"method": "r²SCAN", "program": "dft", "energy_above_hull_meV_per_atom": 87, "magnetic_order": "antiferromagnetic"}, "notes_on_the_results": {"notes": ["Its heat of solution on V2 is −1.36 eV, counted from fcc Al (space group Fm-3m), so dissolving it gives off heat. By these energies the host lies above a mixture of other phases, and so can't grow in equilibrium. The conditions that those would set stand in for its growth, with a chemical potential, counted from the element at 0 K, of 0.00 eV for V. The heat would be −1.15 eV on V1, 0.92 eV on C, 1.08 eV on Zr and 1.19 eV on Zr. At saturation the heat on V2 is −0.13 eV, with chemical potentials, counted from the elements at 0 K, of −1.24 eV for Al and 0.00 eV for V, in equilibrium with elemental V, elemental Zr and solid Zr₃Al from the Materials Project. With little or no cost even then, it may dissolve far beyond the dilute limit, or form a compound that isn't listed. The host lies 87 meV per atom above its competing phases of other formulas, and is taken as level with them for the chemical potentials, which is a convention: setting them by the host and some of those phases could move a heat by many times that much.", "With the Al on V2, relaxing moves the nearest atoms: 6 V by between 0.01 Å inwards and 0.09 Å outwards; 3 Zr by 0.04 Å outwards on average. The Al ends 0.10 Å off the site, and as nearest neighbours has 6 V at 2.69 to 2.73 Å and 6 Zr at 2.99 to 3.18 Å. By the cell's stress and the host's bulk modulus, each atom of Al would swell the crystal by 2.8 Å³, or 17% of a mean atom's volume. The Al itself has next to no moment. The cell has a net moment of 1.49 μB.", "On V1 the Al would change the volume by +3.4 Å³, and has 6 V at 2.69 Å and 6 Zr at 3.16 Å. On C it would change the volume by +18.5 Å³, ends 0.95 Å off the site, and has 6 Zr at 2.58 to 3.02 Å. On Zr it would change the volume by −7.8 Å³, and has 2 C at 2.22 Å. On Zr it would change the volume by −7.7 Å³, and has 2 C at 2.28 Å.", "No site between the atoms was calculated. Each cell was relaxed again after the Al had been pushed 0.3 Å off its place, so that no symmetry could hold it. That lowered the cell's energy by 0.14 eV for the lone Al on C, and the results above are for that form. A lower form may still have been missed. Zero-point motion and the entropy of vibrations are left out.", "The remaining notes are on the crystal's structure and ground state.", "In its magnetic order, a distortion strains the crystal by up to 0.7% and shifts atoms by up to 0.01 Å, which is averaged out in the structure that is given."]}, "run_times": {"this_property": ["Choice of a supercell: 2 s on 16 vCPUs (Intel Xeon).", "r²SCAN single point (28 atoms, 300 k-points, spin-polarised): 3.0 min on 16 vCPUs (AMD EPYC).", "r²SCAN single point, 11 runs (spin-polarised): from 76 s (28 atoms, 300 k-points) to 12 min (56 atoms, 150 k-points) on 16 vCPUs (AMD EPYC), summing to 72 min.", "r²SCAN relaxation in a fixed cell, 16 runs (56 atoms, 3×3×3 k-mesh, spin-polarised): from 1.7 min (5 steps) to 9.1 min (10 steps) on 16 vCPUs (AMD EPYC), summing to 63 min.", "Together these used 37 vCPU-hours.", "Its runs, timed or not, include those on the perfect crystal, but not any shared ones behind its elements' energies and its competing phases."]}}